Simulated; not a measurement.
{"formula": "Al6Am4O12Te", "space_group": "I-43m", "property": "relaxed structure and formation energy", "method": {"name": "r²SCAN", "program": "dft", "known_error": "On compounds of Pa to Cm in our tests, with or without rVV10, it missed over 50 measured formation enthalpies by 0.07 to 0.08 eV per atom and 147 volumes by 2.2% on average."}, "notes": ["DFT took every step of the relaxation. No distortion of lower symmetry was looked for, except any that an order of spins or orbitals brings, so the crystal may be unstable against one.", "The values with spin–orbit coupling rest on a further run, with no atom moved and the spins started along c. All the others leave it out. With Pa to Cm we haven't tested the coupling's effect on the formation energy against measurement, and it can differ much between functionals and between programs.", "The hull is built from a list of measured and predicted phases of these elements, in the same method. Most of those were relaxed by a learned potential and then loosely by DFT, which in a few left the potential's cell as it was.", "In our tests the cohesive energies of Th to Cm missed by up to 1 eV per atom.", "The density takes Am's mass number as 243.", "Our list of phases has no other structure of this formula, so none was compared.", "Nearly all the compounds of Am from which the hull is built are copies of like elements' compounds, so a missing competing phase is likelier than usual.", "A partly filled 5f shell has several states in r²SCAN, and a calculation can end in one that is up to 0.1 eV per atom above the lowest, with another gap and another ranking of the magnetic orders. In our tests against measurement, r²SCAN bound trivalent americium too weakly, by about 0.8 eV for each Am atom, and tetravalent by 0.4. So it can make americium divalent where it really isn't.", "The moments on americium are the spins alone, without the orbital moment. In trivalent americium, the usual kind, the orbital moment cancels the spin, so americium may really have no moment.", "Americium has no stable isotope, so this crystal is radioactive.", "With spin–orbit coupling a gap in r²SCAN is usually too narrow, so it needn't be nearer the real one than the gap without.", "r²SCAN can choose the wrong magnetic order, or give one to a crystal that really has none."], "caution": "Some of these results are doubtful; see the notes after them.", "structure": {"cell": {"a": 9.359}, "sites": [["Al", "12d", 0.25, 0.5, 0], ["Am", "8c", 0.1976, 0.1976, 0.1976], ["O", "24g", 0.152, 0.152, 0.4525], ["Te", "2a", 0, 0, 0]], "relaxed_in": "r²SCAN", "before_relaxation": {"source": "a guess, made by putting other elements into another crystal's structure, with its cell estimated from like compounds, by learned potentials and a fit to DFT's volumes", "space_group": "I-43m", "cell": {"a": 9.371}, "sites": [["Al", "12d", 0.25, 0.5, 0], ["Am", "8c", 0.2034, 0.2034, 0.2034], ["O", "24g", 0.1558, 0.1558, 0.4607], ["Te", "2a", 0, 0, 0]]}}, "values": {"formation_energy_eV_per_atom": -3.058, "energy_above_hull_meV_per_atom": 1, "cohesive_energy_eV_per_atom": 5.97, "band_gap_eV": 0.16, "gap_is_direct": false, "least_direct_gap_eV": 0.59, "density_g_per_cm3": 5.89, "volume_Å3_per_atom": 17.82, "magnetic_order": "ferromagnetic", "kind_of_order_is_decided_in_this_method": false, "net_moment_μB_per_formula_unit": 28.0, "formation_energy_with_spin_orbit_eV_per_atom": -3.026, "band_gap_with_spin_orbit_eV": 0.0, "dimensions_of_bonding": 3, "is_polar": false, "nearest_neighbours_Å": {"Al–O": 1.75, "Am–O": 2.46, "Am–Te": 3.2}, "neighbours": {"Al": "4 O at 1.75 Å [AlO₄ tetrahedron, angles 106 to 117°]", "Am": "6 O (3 at 2.46 and 3 at 3.04 Å) and 1 Te at 3.20 Å", "O": "2 Al at 1.75 Å (142° apart) and 2 Am at 2.46 and 3.04 Å", "Te": "4 Am at 3.20 Å"}, "shortest_distances_of_other_pairs_Å": {"Al–Al": 3.31, "Al–Am": 3.42}, "lowest_mixture_of_other_formulas": [{"formula": "Al12AmO19", "space_group": "P6_3mc", "share_of_atoms": 0.457, "formation_energy_eV_per_atom": -3.285, "structure_is_by_analogy": true}, {"formula": "Al2Am3O7", "space_group": "I4/mmm", "share_of_atoms": 0.429, "formation_energy_eV_per_atom": -3.251, "structure_is_by_analogy": true}, {"formula": "AmTe", "space_group": "Fm-3m", "share_of_atoms": 0.087, "formation_energy_eV_per_atom": -1.72, "structure_is_by_analogy": true}, {"formula": "AmAl2", "space_group": "Fd-3m", "share_of_atoms": 0.027, "formation_energy_eV_per_atom": -0.477, "structure_is_by_analogy": true}], "energy_above_that_mixture_meV_per_atom": 1}, "notes_on_the_results": {"notes": ["Through its 4 O, Al shares edges with 4 Am, and corners with 4 Al (Al–O–Al 142°). Through its 6 O and 1 Te, Am shares edges with 6 Al, and corners with 9 Am.", "The formation energy is relative to fcc Al, distorted double hcp Am (antiferromagnetic in r²SCAN, unlike the real metal), O₂ molecules and trigonal Te.", "The relaxed crystal is itself among the listed phases, one built by analogy with a form of Sr₄Al₆O₁₂Te.", "The magnetic order is undecided, since the lowest states are too close to rank with confidence.", "The gap depends on the order: in r²SCAN and on the same k-points, another state, with opposed spins and no net moment, has a gap that is 0.25 eV wider.", "The band gap runs from the top of the valence bands at H in the majority spin to the bottom of the conduction bands at Γ in the other. The least direct gap within one spin lies at Γ. r²SCAN puts the filled 5f levels of americium too high and the empty ones too low, so the real gap may be much wider than r²SCAN's, as it was by 1.5 to 2 eV in our tests of three dioxides.", "With spin–orbit coupling it has no gap, as the valence and conduction bands, of both spins together, touch."]}, "run_times": {"relaxation_and_ground_state": ["r²SCAN single point, 2 runs (23 atoms, spin-polarised): 45 s (4×4×4 k-mesh, light settings) and 89 s (3×3×3 k-mesh) on 4 vCPUs (Intel Xeon).", "r²SCAN single point, 9 runs (spin-polarised): from 23 s (23 atoms, 128 k-points) to 5.5 min (46 atoms, 64 k-points) on 16 vCPUs, summing to 11 min.", "r²SCAN relaxation (23 atoms, 5×5×5 k-mesh, spin-polarised, 7 steps): 2.6 min on 16 vCPUs (Intel Xeon).", "r²SCAN single point with band energies, 3 runs (23 atoms, spin-polarised): from 15 s (3×3×3 k-mesh, bands at 12 k-points) to 74 s (128 k-points, bands at 32 k-points) on 16 vCPUs, summing to 2.5 min.", "r²SCAN+SOC single point with band energies (23 atoms, 3×3×3 k-mesh, bands at 12 k-points): 73 s on 16 vCPUs (AMD EPYC).", "Together these used 4.7 vCPU-hours."]}}